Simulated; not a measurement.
{"fragment": "Si3H8", "formula": "Si3H8", "face": "TiSi(210)", "about": "Part of a network of reactions for the thermal atomic layer deposition of TiSi on itself. The slab was cut from the crystal at rev-vdW-DF2's lattice (a = 6.520, b = 3.632, c = 4.994 Å), and is 8.2 Å thick, with its lowest 56% of atoms held and Si outermost. In rev-vdW-DF2 it had the lowest surface energy of 38 endings of 9 low-index faces that aren't polar, each in its smallest cell, at chemical potentials midway between those of the film's equilibria with its two neighbouring solids. In rev-vdW-DF2's tests of this slab with Cl, CO and an adatom, a finer k-mesh than the energies' moved an energy of adsorption by up to 0.005 eV (0.3%), a wider cell (where the site was the same) by 0.006 eV (0.4%), and more held layers by 0.03 eV (1.6%), where the percentages are of those energies' mean size.", "method": "Plane-wave PAW DFT. rev-vdW-DF2 made the structures and vibrations, from starts that learned potentials proposed, and r²SCAN+rVV10, optB88-vdW and RPBE are single points on those structures. optB88-vdW is close kin to rev-vdW-DF2, so their agreement shows little, and RPBE has no dispersion, so it binds large fragments too weakly. A star marks what is adsorbed. Each fragment is alone in its cell on a clean face, where a film that grows is crowded and rough. Energies are electronic, with no zero-point energy unless they say so. The slab is Ti32Si32, with its lowest 36 atoms held, in a cell of 0.97 nm² by 25 Å, with a dipole correction. Its k-mesh is 2×2 shifted for structures and 3×3 shifted for energies, which are extrapolated from a Gaussian smearing of 0.2 eV. Each energy had a search for lower electronic states. rev-vdW-DF2's also tested for a magnet, and the other methods have spin only where it found one. Free molecules and solids were relaxed in rev-vdW-DF2 too, in cells and meshes of their own, and each method has one cutoff for them and the slab. Atoms count as bonded within 1.22 times the sum of their covalent radii plus 0.1 Å, and hollows of different stacking aren't told apart. Wavenumbers are with the slab held still, so by the reduced mass the stretch of a bond to one of its atoms is too low, by up to about half where that atom is much the lighter.", "search": "The learned potential PET-MAD relaxed 112 starts, which were made by bringing the free molecule down onto the face, and as that could put its centre on the slab, 48 more that were docked. It then tried 64 changes to the lowest. Another learned potential relaxed 144 more starts. DFT relaxed 5 of the proposed structures.", "known_errors": ["Against 9 binding energies of H, O and small molecules on Ru, Rh and Ir, derived from measurements, the mean absolute error was 0.33 eV (29% of the mean size) in rev-vdW-DF2, 0.49 (43%) in r²SCAN+rVV10, 0.33 (29%) in optB88-vdW and 0.29 (25%) in RPBE. In rev-vdW-DF2, all of them were too strong. RPBE's error is mostly that of NH₃ and two alkanes, which it binds too weakly or not at all. In rev-vdW-DF2, 7 differences between them of over 0.2 eV (0.61 on average) were 25% off, and 100% had the right sign. So rev-vdW-DF2 missed our pass mark (0.2 eV and 25%, with differences under 50% off and 85% right in sign). Trends between faces are barely tested. No measured case had a halogen, a precursor or a large ligand, or was on Mo or a compound.", "A random 75 early fragments were searched again, about three times as hard and from another seed. In rev-vdW-DF2 that found a state over 0.1 eV lower (3% of a mean formation energy) in 6 of them, by at most 0.8 eV. The larger ones among them had had about 50 to 65 starts on PET-MAD, where later ones have 112."], "first_starts_that_became_something_else_on_PET-MAD": {"SiH3SiH2* + SiH3*": 8, "SiH3SiHSiH3* + H*": 1}, "in_rev-vdW-DF2": {"bonded": "Si to 1 Si and 2 Ti (×2); H to 1 Ti (×3); Si to 1 Ti", "bonds_to_the_slab_Å": {"Si1–Ti(s)": [2.68, 2.73], "Si1–Si(s)": [2.84], "H4–Ti(s)": [1.87], "Si5–Ti(s)": [2.64, 2.72], "Si5–Si(s)": [2.9], "H7–Ti(s)": [1.92], "Si8–Ti(s)": [3.16], "H11–Ti(s)": [1.99]}, "own_bonds_Å": {"Si1–H2": 1.51, "Si1–H3": 1.5, "Si1–H4": 1.61, "Si1–Si5": 2.69, "Si5–H6": 1.51, "Si5–H7": 1.61, "Si5–Si8": 2.38, "Si8–H9": 1.49, "Si8–H10": 1.5, "Si8–H11": 1.55}, "bader_charge_e": -0.86, "bader_charges_e": {"Si1": 1.54, "Si5": 0.98, "Si8": 1.75}, "work_function_eV": {"clean": 4.59, "with_it": 4.77}, "d_band_centre_of_the_bonded_atoms_when_clean_eV": 1.02, "largest_move_of_a_slab_atom_Å": 0.14, "wavenumbers_cm-1": "90 110 134 155 180 230 241 269 337 389 408 425 470 492 567 657 676 740 762 793 888 900 1021 1209 1302 1490 1558 1873 2037 2062 2071 2127 2145", "poses_and_their_eV_above_it_on_the_structures_mesh": [["Si to 1 Si and 2 Ti (×2); H to 1 Ti (×3); Si to 1 Ti", 0.0], ["Si to 1 Si and 2 Ti (×3); H to 1 Ti (×4)", 0.01], ["Si to 1 Si and 2 Ti (×3); H to 1 Ti (×4)", 0.09], ["Si to 1 Si and 2 Ti (×2); H to 1 Ti (×3)", 0.26], ["Si to 1 Si and 2 Ti (×2); H to 1 Ti (×4)", 0.27]], "structure_Å": "Si1 0.00 0.00 1.62; H2 -0.04 -1.04 2.71; H3 -0.10 1.32 2.33; H4 1.60 0.02 1.47; Si5 -2.68 -0.20 1.60; H6 -2.37 0.67 2.80; H7 -4.23 0.26 1.48; Si8 -2.82 -2.38 2.54; H9 -4.15 -2.96 2.89; H10 -1.95 -2.45 3.76; H11 -2.10 -3.44 1.67; Ti(s) -1.39 -0.29 -0.70; Ti(s) 1.76 -0.10 -0.39; Si(s) 0.17 -2.27 -0.07; Si(s) -3.71 -1.48 -0.79; Ti(s) -4.24 0.94 -0.32; Ti(s) -2.02 -3.47 -0.31"}, "run_times": ["a search for a fragment's poses with the learned potential PET-MAD (75 atoms): 901 s on 16 vCPUs (AMD EPYC).", "relaxations with a learned potential, and not DFT (75 atoms): 28 s on one shared H100.", "rev-vdW-DF2 relaxation of a slab, 6 runs (64 to 75 atoms): 42 to 158 s each on 16 vCPUs (AMD EPYC, Intel Xeon).", "rev-vdW-DF2 single point on a slab, with a search for lower electronic states, 4 runs (64 to 75 atoms): 60 to 523 s each on 16 vCPUs (AMD EPYC, Intel Xeon).", "r²SCAN+rVV10 single point on a slab, with a search for lower electronic states, 2 runs (64 to 75 atoms): 153 to 346 s each on 16 vCPUs (Intel Xeon).", "optB88-vdW single point on a slab, with a search for lower electronic states, 2 runs (64 to 75 atoms): 39 to 72 s each on 16 vCPUs (AMD EPYC, Intel Xeon).", "RPBE single point on a slab, with a search for lower electronic states, 2 runs (64 to 75 atoms): 32 to 34 s each on 16 vCPUs (AMD EPYC, Intel Xeon).", "rev-vdW-DF2 force constants of an adsorbate by finite differences in the DFT code, 2 runs (75 atoms): 532 to 690 s each on 16 vCPUs (AMD EPYC, Intel Xeon)."]}